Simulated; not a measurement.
{"series": "Re adatoms on faces of Rh", "what_changes": "the face", "about": "These values are gathered from the members' own records, and the series may have further members that aren't given here. A pair of members is compared in the methods that have both. The methods disagree on it if two put it in opposite orders, each by more than any stated margin, and it's otherwise too close to tell if one is within that margin. Signs are counted likewise. A percentage is null where the mean size is within the margin. Agreement between methods doesn't show that they're right.", "quantities": [{"quantity": "barrier for hopping, in the easiest direction, in eV", "methods_and_checks": ["Plane-wave PAW in the DFT code. Sites and paths were searched on a learned potential that was corrected to each member's first method, and were converged in every semilocal one, while any hybrid's values are single points. A barrier for hopping is the highest saddle on the lowest route that was found from the adatom's lowest site to a copy of it, less that site's energy. On flat faces, mostly of metals, r²SCAN+rVV10's barriers have a median error of 26% against 87 measurements, which misses our mark of 20%."], "members": [{"member": "Rh(100)", "note": "Its own record lists a doubt, and the adatom is only metastable on the surface. A rearranged structure has an adsorption energy of -6.90 eV in r²SCAN+rVV10.", "r²SCAN+rVV10": 1.618, "PBEsol": 1.629, "RPBE": 1.519}, {"member": "Rh(111)", "note": "Its own record lists a doubt.", "PBEsol": 0.481, "r²SCAN+rVV10": 0.468, "RPBE": 0.445}], "agreement": {"margin": 0.02, "all methods": {"on_each_member's_sign": {"agree": 2, "disagree": 0}, "on_each_pair's_order": {"agree": 1, "disagree": 0}}, "PBEsol against r²SCAN+rVV10": {"on_each_member's_sign": {"agree": 2, "disagree": 0}, "on_each_pair's_order": {"agree": 1, "disagree": 0}, "mean_difference": 0.012, "mean_absolute_difference_as_percent_of_the_mean_size": 1.2, "mean_absolute_difference_in_changes_between_members_as_percent_of_their_mean_size": 0.2}, "RPBE against r²SCAN+rVV10": {"on_each_member's_sign": {"agree": 2, "disagree": 0}, "on_each_pair's_order": {"agree": 1, "disagree": 0}, "mean_difference": -0.061, "mean_absolute_difference_as_percent_of_the_mean_size": 5.8, "mean_absolute_difference_in_changes_between_members_as_percent_of_their_mean_size": 6.6}}}, {"quantity": "adsorption energy, in eV", "methods_and_checks": ["Plane-wave PAW in the DFT code. Sites and paths were searched on a learned potential that was corrected to each member's first method, and were converged in every semilocal one, while any hybrid's values are single points. An adsorption energy is from the clean slab and the free atom, and is negative where the atom binds. Against 26 measured adsorption energies of metal atoms, nearly all on metals, r²SCAN+rVV10's median error is 26% (0.53 eV; always guessing the measured median gives 15%), and it binds too strongly in 21. That misses our mark of 10%."], "members": [{"member": "Rh(100)", "note": "Its own record lists a doubt, and the adatom is only metastable on the surface. A rearranged structure has an adsorption energy of -6.90 eV in r²SCAN+rVV10.", "r²SCAN+rVV10": -6.45, "PBEsol": -7.095, "RPBE": -5.551}, {"member": "Rh(110)", "note": "Its own record lists a doubt, and the adatom is only metastable on the surface. A rearranged structure has an adsorption energy of -8.28 eV in PBEsol.", "PBEsol": -7.303, "r²SCAN+rVV10": -6.316, "RPBE": -5.617}, {"member": "Rh(111)", "note": "Its own record lists a doubt.", "PBEsol": -6.087, "r²SCAN+rVV10": -5.197, "RPBE": -4.596}], "agreement": {"margin": 0.02, "all methods": {"on_each_member's_sign": {"agree": 3, "disagree": 0}, "on_each_pair's_order": {"agree": 2, "disagree": 1}}, "PBEsol against r²SCAN+rVV10": {"on_each_member's_sign": {"agree": 3, "disagree": 0}, "on_each_pair's_order": {"agree": 2, "disagree": 1}, "mean_difference": -0.841, "mean_absolute_difference_as_percent_of_the_mean_size": 14.0, "mean_absolute_difference_in_changes_between_members_as_percent_of_their_mean_size": 27.3}, "RPBE against r²SCAN+rVV10": {"on_each_member's_sign": {"agree": 3, "disagree": 0}, "on_each_pair's_order": {"agree": 2, "disagree": 1}, "mean_difference": 0.733, "mean_absolute_difference_as_percent_of_the_mean_size": 12.2, "mean_absolute_difference_in_changes_between_members_as_percent_of_their_mean_size": 23.8}}}]}